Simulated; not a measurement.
{"formula": "In4GeSb2Te", "space_group": "I-42m", "property": "Bader charges", "method": {"name": "r²SCAN+rVV10, with Bader's analysis of the density", "program": "our DFT code", "known_error": "In our tests on over 100 crystals, our DFT code's and VASP's mean charges of an element differed by 0.01 e in the median, and by about 0.3 e at most, in perchlorates, where our DFT code's match a calculation with all the electrons."}, "notes": ["A Bader charge is not an oxidation state: in a salt it's usually smaller, and in an alloy it also counts how the atoms share the space.", "Our own script averages the atoms' charges, and gives any maximum of the density on a bond between two like atoms of a non-metal or metalloid to those atoms.", "The values leave out spin–orbit coupling.", "The remaining notes are on the crystal's structure and ground state.", "Without spin–orbit coupling, a narrow gap in r²SCAN+rVV10 of a compound of Sb, Te, Hg or Tl can be too wide as well as too narrow.", "With spin–orbit coupling a gap in r²SCAN+rVV10 is usually too narrow, so it needn't be nearer the real one than the gap without."], "structure": {"cell": {"a": 6.443, "c": 12.898}, "sites": [["In", "8i", 0.2283, 0.2283, 0.1226], ["Ge", "2a", 0, 0, 0], ["Sb", "4d", 0, 0.5, 0.25], ["Te", "2b", 0, 0, 0.5]], "relaxed_in": "r²SCAN+rVV10", "starting_structure": "a calculated one from the Materials Project"}, "values": {"mean_charges_e": {"In": 0.57, "Ge": -0.49, "Sb": -0.55, "Te": -0.67}, "mean_basin_volumes_Å3": {"In": 27.2, "Ge": 30.8, "Sb": 41.5, "Te": 45.0}}, "ground_state": {"method": "r²SCAN+rVV10", "program": "our DFT code", "energy_above_hull_meV_per_atom": 6, "magnetic_order": "none"}, "run_times": {"this_property": ["Our DFT code, r²SCAN+rVV10 single point with Bader charges (8 atoms, 147 k-points): 21 s on 4 vCPUs (AMD EPYC)."]}}